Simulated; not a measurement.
{"formula": "ZnH2Cl2", "space_group": "P4_2/mmc", "property": "lattice thermal conductivity", "of": {"temperature_K": 300}, "method": {"name": "the phonons' Boltzmann equation with three-phonon, four-phonon and isotope scattering, and wave-like tunnelling between branches, on forces from r²SCAN+rVV10", "program": "The DFT code, phono3py 4.13 and FourPhonon 1.3, with our own scripts for the force constants", "known_error": "In our tests near 300 K, some in PBEsol, crystals that were too anharmonic for this method or had imaginary modes came out at 0.3 to 4 times the measured value."}, "notes": ["The crystal is taken as perfectly ordered, and any mixing of its elements on one kind of site, as in a solid solution, would usually lower the conductivity, and greatly if their masses differ widely.", "Wavevectors q are in the reciprocal axes of the conventional cell.", "The remaining notes are on the crystal's structure and ground state.", "The gap in r²SCAN+rVV10 is typically 20 to 30% too narrow, by our tests."], "caution": "Some of these results are doubtful; see the notes after them.", "structure": {"cell": {"a": 3.668, "c": 13.462}, "sites": [["Zn", "2e", 0, 0, 0.25], ["H", "4k", 0.1015, 0.5, 0.5], ["Cl", "4i", 0, 0.5, 0.15]], "relaxed_in": "r²SCAN+rVV10", "starting_structure": "a calculated one from the Alexandria database"}, "values": {"conductivity_W_per_m_K": null}, "ground_state": {"method": "r²SCAN+rVV10", "program": "dft", "energy_above_hull_meV_per_atom": 6, "magnetic_order": "none"}, "notes_on_the_results": {"notes": ["The conductivity isn't settled, since in displacements as large as thermal motion's at 300 K the cubic forces are 33.3% of the harmonic ones, and we trust force constants of the lattice at rest only up to 30%. The fitted force constants give no imaginary phonon.", "The calculation gives its phonons a mean width of 98.7% of their frequencies, counting none as over 100%, which is too wide for the method, whose limit is 8%. That width may be the method's error, since the crystal has stiff bonds, with phonons up to 4394 cm⁻¹, and where such bonds swing, as in a molecular ion, this method can overstate four-phonon scattering. Without four-phonon scattering, whose calculated rates are unsure once they are so high, the mean width would be 6.8%. Much of the heat would pass by tunnelling between modes, which this method overestimates in a crystal of weakly bound layers, chains or molecules. The solution itself came to 0.12 W/(m K), as a mean over directions. That and the figures below may be far off, and count as no values. In our tests, crystals that were too anharmonic mostly came out at 0.4 to 0.9 times their measured conductivities, but CuI at 4 times. The force constants were fitted to the forces in 82 randomly displaced supercells, with Born charges found by perturbation theory with r²SCAN.", "By direction, the solution came to 0.15 W/(m K) in the plane of a and b, and 0.06 along c. The lowest isn't settled, since much of it is tunnelling between modes, which this method overestimates across weakly bound layers or chains.", "The heat capacity is 1.97 MJ/(m³ K). In displacements as large as classical thermal motion's, the cubic forces are 33% of the harmonic ones. The strongest bonds set that figure, which says little of a loosely held atom. Over all the modes, most of which carry little heat, the phonons' widths are on average 98.7% of their frequencies, and would be 6.8% without four-phonon scattering. Four-phonon collisions make 68% of the scattering of those that carry the heat.", "Half of the heat is carried by phonons below 26 cm⁻¹, and nine tenths below 62, in a spectrum that reaches 4394 and whose widest gap runs from 318 to 4394. Half is carried by free paths of over 3.4 nm, in modes that hold 0.04% of the heat capacity. Half is carried by phonons that are faster than 1.8 km/s, and half by those that live longer than 2.3 ps. These medians follow whichever modes still carry the heat, so more scattering can raise them.", "By frequency, in steps of 10 cm⁻¹ from zero, the shares of the heat are 22, 6, 31, 3, 12, 14 and 8%, with 4% above 70. By branch, counted from the lowest at each wavevector, the first 6 carry 8, 7, 63, 17, 1 and 1%, and the other 24 together 3%.", "These are the 8 modes with the largest shares of the heat on this mesh of 1,125 wavevectors, each with its number of equivalent wavevectors, its frequency, speed and lifetime, and their joint share: branch 3 at q = (0, 0, 1/5), ×2, 9 cm⁻¹, 1.8 km/s, 25 ps, 21.9%; branch 3 at q = (1/15, 0, 0), ×4, 26 cm⁻¹, 3.4 km/s, 2.6 ps, 21.5%; branch 3 at q = (0, 0, 2/5), ×2, 18 cm⁻¹, 1.6 km/s, 7.7 ps, 4.0%; branch 3 at q = (2/5, 0, 0), ×4, 51 cm⁻¹, 1.6 km/s, 2.6 ps, 2.6%; branch 3 at q = (2/5, 0, 1/5), ×8, 50 cm⁻¹, 1.3 km/s, 2.0 ps, 2.5%; branch 3 at q = (1/3, 0, 0), ×4, 40 cm⁻¹, 1.7 km/s, 2.0 ps, 2.3%; branch 3 at q = (1/15, 0, 2/5), ×8, 21 cm⁻¹, 1.2 km/s, 2.0 ps, 2.2%; branch 4 at q = (2/5, 0, 2/5), ×8, 56 cm⁻¹, 1.4 km/s, 1.1 ps, 1.7%. The modes nearest Γ also stand for the longer waves that the mesh misses, so their shares, and those of the lowest frequencies, depend on the mesh. The four-phonon rates are sampled at random, so the lifetime and share of a mode that is scattered mostly that way can be far off.", "It would be the same with one isotope of each element, and the same by relaxation times. Tunnelling between modes gives 81% of it, or 0.09 W/(m K), which is left out of the shares of the heat above. Our own correction for the longest sound waves, which phono3py's mesh samples poorly, gives 3% of the conductivity. In grains of 100 nm, whose walls scatter every phonon, it is 0.11 W/(m K), or 92% as much. That includes 0.09 W/(m K) of tunnelling, which was calculated again with the walls' scattering added to the modes' widths. Of the heat in those grains, tunnelling aside, half is carried below 26 cm⁻¹ and nine tenths below 62, and the lowest three branches carry 75%. Tunnelling isn't calculated again for the mean value with one isotope of each element, but is held at 0.09 W/(m K). No value is given without four-phonon scattering, since it came out over three times as high or unphysical, as can happen where a mode has almost no three-phonon decay on the mesh.", "By the fitted force constants, the lowest optical mode at Γ is 28 cm⁻¹, moving the atoms mostly perpendicular to c, with 53% of its kinetic energy on Zn and 47% on Cl; and the lowest mode of the waves that double the cell, at Z, is 18 cm⁻¹, moving the atoms mostly perpendicular to c, with 53% of its kinetic energy on Zn and 47% on Cl. Under 40 cm⁻¹ the fit can be off by tens of cm⁻¹, and can hide a weak instability. A mode can be low because its atoms are heavy, so these shares needn't show which atom is held most loosely.", "At 300 K its phonons are strongly damped. Heat then also shifts their frequencies, which is left out, and can change the value by a third or more. The widths and the four-phonon share may be too high, and the conductivity too low, since the crystal has stiff bonds, with phonons up to 4394 cm⁻¹, and where such bonds swing, as in a molecular ion, this method can overstate four-phonon scattering. Hydrogen's zero-point motion is large, and its effect on the force constants is left out. In our test, r²SCAN gave LiH 1.5 times its measured conductivity, and NaH 3 times a pressed pellet's.", "A separate calculation of its harmonic spectrum, by frozen waves, found no imaginary mode at its own wavevectors.", "The remaining notes are on the crystal's structure and ground state.", "The crystal's relaxation began in space group C2/c with 10 atoms in the primitive cell, and ended within 0.03 Å of the higher symmetry of space group P4_2/mmc."]}, "run_times": {"this_property": ["Drawing of randomly displaced supercells: 1 s on 4 vCPUs (Intel Xeon).", "r²SCAN+rVV10 single point, 46 runs: from 4 s to 16 s (both of those: 50 atoms, 4 k-points) on 16 vCPUs, summing to 6.9 min.", "r²SCAN+rVV10 single point, 40 runs: from 8 s (40 atoms, 4 k-points) to 23 s (50 atoms, 3 k-points) on 4 vCPUs (Intel Xeon), summing to 9.9 min.", "r²SCAN DFPT permittivity and Born charges with their ground state (10 atoms, 50 k-points, further k-points of its own for the field's response): 19 s on 16 vCPUs (Intel Xeon).", "phono3py and FourPhonon, phonon Boltzmann transport with three-phonon scattering and randomly sampled four-phonon processes, after a fit of force constants to given forces (10 atoms, 1,125 three-phonon q-points): 3.1 min on 16 vCPUs (AMD EPYC).", "Together these used 3.4 vCPU-hours."]}}